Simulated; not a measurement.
{"formula": "BiTeO4", "space_group": "C2", "property": "Bader charges", "method": {"name": "r²SCAN, with Bader's analysis of the density", "program": "our DFT code", "known_error": "In our tests on over 100 crystals, our DFT code's and VASP's mean charges of an element differed by 0.01 e in the median, and by about 0.3 e at most, in perchlorates, where our DFT code's match a calculation with all the electrons."}, "notes": ["Sites are numbered by element in the order of the structure's list, and are given only where an element's atoms differ by 0.05 e or more.", "A Bader charge is not an oxidation state: in a salt it's usually smaller, and in an alloy it also counts how the atoms share the space.", "Our own script averages the atoms' charges, and gives any maximum of the density on a bond between two like atoms of a non-metal or metalloid to those atoms.", "The values leave out spin–orbit coupling.", "The remaining notes are on the crystal's structure and ground state.", "With spin–orbit coupling a gap in r²SCAN is usually too narrow, so it needn't be nearer the real one than the gap without."], "values": {"mean_charges_e": {"Bi": 2.05, "Te": 2.93, "O": -1.24}, "charges_of_unlike_sites_e": {"Bi1": 2.09, "Bi2": 2.1, "Bi3": 2.01, "Te1": 3.41, "Te2": 2.44}, "mean_basin_volumes_Å3": {"Bi": 17.5, "Te": 12.9, "O": 13.4}}, "structure": {"cell": {"a": 12.788, "b": 5.608, "c": 10.306, "beta": 114.56}, "sites": [["Bi", "2a", 0, 0, 0], ["Bi", "2b", 0, 0.0673, 0.5], ["Bi", "4c", 0.2251, 0.5085, 0.0986], ["Te", "4c", -0.0006, 0.552, 0.2493], ["Te", "4c", 0.2328, 0.6301, 0.6354], ["O", "4c", 0.0685, 0.767, 0.4058], ["O", "4c", 0.0784, 0.331, 0.9065], ["O", "4c", 0.1003, 0.6675, 0.1662], ["O", "4c", 0.0989, 0.3019, 0.3584], ["O", "4c", 0.1033, 0.7924, 0.874], ["O", "4c", 0.111, 0.4527, 0.6699], ["O", "4c", 0.1833, 0.9416, 0.6541], ["O", "4c", 0.1849, 0.148, 0.1585]], "relaxed_in": "r²SCAN", "starting_structure": "a calculated one from the Alexandria database"}, "ground_state": {"method": "r²SCAN", "program": "our DFT code", "energy_above_hull_meV_per_atom": 0, "magnetic_order": "none"}, "notes_on_the_results": {"notes": ["The remaining notes are on the crystal's structure and ground state.", "Without spin–orbit coupling, a wide gap in r²SCAN of an oxide of Bi is typically within about 10% of the measured edge of absorption."]}, "run_times": {"this_property": ["Our DFT code, r²SCAN single point with Bader charges (24 atoms, 120 k-points): 16 s on 16 vCPUs (AMD EPYC)."]}}